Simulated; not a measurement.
{"formula": "Fe3GeC", "space_group": "C2/c", "property": "magnetic ground state among collinear orders", "method": {"name": "r²SCAN", "program": "dft", "known_error": "On metals of V to Ni other than oxides and halides in our tests, it told rightly whether a magnet has a net moment or is an antiferromagnet in 82 of 96, made strong magnets' net moments 14% too large on average, and gave moments to 13 of 22 that have no magnetic order. Its competing phases and elements may have used any of our builds. Put on one zero, their energies agreed within 0.13 meV per atom in nine of ten, but about one magnetic run in fifty ended in another state."}, "notes": ["The moments are spins alone, and a site's is that within a sphere whose radius is about 0.4 of its atom's shortest bond.", "A label such as Fe1 counts that element's sites, in the structure's order.", "r²SCAN puts the magnetic metals Cr, Fe and Co too low in energy beside many of their compounds, so one that has been made can seem unstable, most of all where that element is among its competing phases.", "Plain r²SCAN's moments in the antiferromagnetic metals that we tested were about right where the measured ones are large, but 1 to 2 μB too high where those are about 2 μB or less. Plain r²SCAN also gives moments, small or large, to many metals that have no magnetic order."], "caution": "Some of these results are doubtful; see the notes after them.", "structure": {"cell": {"a": 9.098, "b": 5.364, "c": 5.39, "beta": 121.73}, "sites": [["Fe", "4e", 0, 0.7099, 0.25], ["Fe", "8f", 0.233, 0.0462, 0.6959], ["Ge", "4e", 0, 0.2373, 0.25], ["C", "4c", 0.25, 0.25, 0]], "relaxed_in": "r²SCAN", "starting_structure": "a calculated one from the Alexandria database"}, "values": {"magnetic_order": "antiferromagnetic", "kind_of_order_is_decided_in_this_method": false, "net_moment_μB_per_formula_unit": 0.0, "site_moments_μB": {"Fe1": [2.23, -2.23], "Fe2": [2.11, -2.11]}, "list_of_orders": [{"order": "the ground state's order (spins opposed in half of the Fe2–Fe2 pairs at 2.73 Å, half of the Fe1–Fe2 pairs at 2.73 Å and all of the Fe1–Fe1 pairs at 3.80 Å)", "energy_meV_per_magnetic_atom": -70}, {"order": "spins opposed in none of the Fe2–Fe2 pairs at 2.73 Å, all of the Fe1–Fe2 pairs at 2.73 Å and none of the Fe1–Fe1 pairs at 3.80 Å", "energy_meV_per_magnetic_atom": -67}, {"order": "spins opposed in half of the Fe2–Fe2 pairs at 2.73 Å, 3/4 of the Fe1–Fe2 pairs at 2.73 Å and none of the Fe1–Fe1 pairs at 3.80 Å", "energy_meV_per_magnetic_atom": -67}, {"order": "spins opposed in all of the Fe2–Fe2 pairs at 2.73 Å, half of the Fe1–Fe2 pairs at 2.73 Å and all of the Fe1–Fe1 pairs at 3.80 Å", "energy_meV_per_magnetic_atom": -53}, {"order": "parallel spins", "energy_meV_per_magnetic_atom": 0}]}, "ground_state": {"method": "r²SCAN", "program": "dft", "energy_above_hull_meV_per_atom": 206}, "notes_on_the_results": {"notes": ["By their coarse meshes of k-points, the list's energies can be several meV off.", "The crystal's relaxation began in space group I4/mcm with 10 atoms in the primitive cell, and didn't keep that symmetry.", "The magnetic order is undecided, since the lowest states are too close to rank with confidence. One of them has a net moment of 1.9 μB per formula unit, and the values are for another. Spins are parallel out to 2.67 Å, and opposed in half of the Fe2–Fe2 pairs at 2.73 Å and in all of the Fe1–Fe2 pairs at 2.82 Å. The spins form alternating (001) layers, 2.3 Å apart. In the usual tetragonal axes of the undistorted crystal, they are (101) layers.", "This is the lowest state found from 31 collinear starts. The list's distances and energies, per Fe, are from rougher runs with fewer k-points, on one structure from earlier in the search, far from the final one. With the two compared states relaxed and with the full k-points, this state lies 94 meV per Fe below parallel spins. The list leaves out further states, from −37 up.", "By our own fit to the orders' energies, the couplings compete. So a non-collinear order, which this search leaves out, may be lower."]}}